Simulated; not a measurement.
{"formula": "Ta2Nb4Au3C3", "space_group": "C2/c", "property": "relaxed structure and formation energy", "method": {"name": "r²SCAN", "program": "our DFT code", "known_error": "On alloys and other crystals with few anions or none in our tests, it missed measured formation enthalpies by 0.05 eV per atom and volumes by 1.5% on average. Its competing phases and elements may have used any of our builds. Put on one zero, their energies agreed within 0.13 meV per atom in nine of ten, but about one magnetic run in fifty ended in another state."}, "notes": ["A learned potential took the relaxation's first steps, and DFT finished it. No distortion of lower symmetry was looked for, except any that an order of spins or orbitals brings, so the crystal may be unstable against one.", "The values with spin–orbit coupling rest on a further run, with no atom moved. All the others leave it out. In our tests on six compounds, our DFT code and VASP differed by 0.01 eV per atom on average in the coupling's effect on the formation energy.", "The hull is built from a list of measured and predicted phases of these elements, in the same method. Most of those were relaxed by a learned potential and then loosely by DFT, which in a few left the potential's cell as it was.", "In our tests the cohesive energies of 22 transition metals missed by 0.4 eV per atom on average, and a compound carries its elements' errors in proportion.", "The states at the Fermi level are averaged over about 0.1 eV.", "A label such as Nb1 counts that element's sites, in the structure's order.", "The formation energy is relative to bcc Ta, bcc Nb, fcc Au and graphite.", "Our list of phases has no other structure of this formula, so none was compared."], "structure": {"cell": {"a": 9.464, "b": 5.468, "c": 14.173, "beta": 102.87}, "sites": [["Ta", "8f", 0.0556, 0.0839, 0.9145], ["Nb", "8f", 0.1122, 0.4184, 0.0863], ["Nb", "8f", 0.2204, 0.4158, 0.4137], ["Au", "4e", 0, 0.5896, 0.25], ["Au", "8f", 0.1635, 0.0803, 0.2497], ["C", "4c", 0.25, 0.25, 0], ["C", "8f", 0.0822, 0.2467, 0.5]], "relaxed_in": "r²SCAN", "before_relaxation": {"source": "a calculated one from the Open Quantum Materials Database", "space_group": "C2/c", "cell": {"a": 9.504, "b": 5.483, "c": 14.332, "beta": 102.8}, "sites": [["Ta", "8f", 0.0557, 0.0843, 0.9148], ["Nb", "8f", 0.1121, 0.4183, 0.0858], ["Nb", "8f", 0.2204, 0.4156, 0.4142], ["Au", "4e", 0, 0.5869, 0.25], ["Au", "8f", 0.1641, 0.0797, 0.2499], ["C", "4c", 0.25, 0.25, 0], ["C", "8f", 0.082, 0.2461, 0.5]]}}, "values": {"formation_energy_eV_per_atom": -0.48, "energy_above_hull_meV_per_atom": 17, "cohesive_energy_eV_per_atom": 6.71, "band_gap_eV": 0.0, "states_at_fermi_level_per_eV_per_atom": 0.5, "unenhanced_sommerfeld_coefficient_mJ_per_K2_per_mol_of_atoms": 1.17, "density_g_per_cm3": 12.64, "volume_Å3_per_atom": 14.9, "magnetic_order": "none", "formation_energy_with_spin_orbit_eV_per_atom": -0.493, "band_gap_with_spin_orbit_eV": 0.0, "states_at_fermi_level_with_spin_orbit_per_eV_per_atom": 0.51, "dimensions_of_bonding": 3, "is_polar": false, "nearest_neighbours_Å": {"Ta–C": 2.16, "Nb–C": 2.18, "Ta–Au": 2.89}, "neighbours": {"Ta": "3 C at 2.16 Å, 3 Au at 2.89 Å, 1 Ta at 2.99 Å and 8 Nb at 2.99 to 3.17 Å", "Nb1 and Nb2": "3 C at 2.18 to 2.19 Å, 3 Au at 2.91 to 2.92 Å, 5 Nb at 3.00 to 3.17 Å and 4 Ta at 2.99 to 3.17 Å", "Au1 and Au2": "2 Ta at 2.89 Å, 4 Nb at 2.91 to 2.92 Å and 6 Au at 3.10 to 3.19 Å [anticuboctahedron]", "C1": "2 Ta at 2.16 Å and 4 Nb at 2.18 Å [CTa₂Nb₄ octahedron, angles 87 to 93°]", "C2": "2 Ta at 2.16 Å and 4 Nb (3 at 2.18 and 1 at 2.19 Å) [CTa₂Nb₄ octahedron, angles 87 to 94°]"}, "lowest_mixture_of_other_formulas": [{"formula": "NbAu2", "space_group": "P6/mmm", "share_of_atoms": 0.333, "formation_energy_eV_per_atom": -0.168, "structure_is_from": "the Materials Project"}, {"formula": "Nb6C5", "space_group": "C2/m", "share_of_atoms": 0.306, "formation_energy_eV_per_atom": -0.699, "structure_is_from": "the Materials Project"}, {"formula": "Ta2C", "space_group": "P-3m1", "share_of_atoms": 0.25, "formation_energy_eV_per_atom": -0.698, "structure_is_from": "the Materials Project"}, {"formula": "Nb2AuC", "space_group": "P6_3/mmc", "share_of_atoms": 0.111, "formation_energy_eV_per_atom": -0.472, "structure_is_from": "our own calculations"}], "energy_above_that_mixture_meV_per_atom": 17}, "notes_on_the_results": {"notes": ["Through its 3 C, Ta shares edges with 1 Ta and 2 Nb, and corners with 1 Ta (Ta–C–Ta 180°) and 8 Nb. Through its 3 C, each Nb shares edges with 1 Ta and 2 Nb, and corners with 4 Ta and 5 Nb (Nb–C–Nb 92 to 180°). That count leaves out Au.", "No lower state came from starting with parallel or opposed spins."]}, "run_times": {"relaxation_and_ground_state": ["The learned potential PET-MAD, first guess at the structure, which DFT may not use (24 atoms): 11 s on 4 vCPUs (Intel Xeon).", "Our DFT code, r²SCAN single point, 13 runs: from 8 s (24 atoms, 120 k-points, light settings) to 50 s (24 atoms, 98 k-points, spin-polarised, light settings) on 16 vCPUs, summing to 4.6 min.", "Our DFT code, r²SCAN relaxation, 2 runs (24 atoms): 18 s (243 k-points, 3 steps) and 20 s (120 k-points, 5 steps) on 16 vCPUs.", "Our DFT code, r²SCAN single point with band energies (24 atoms, 147 k-points, bands at 164 k-points): 24 s on 16 vCPUs (AMD EPYC).", "Our DFT code, r²SCAN single point with density of states (24 atoms, 54 k-points, 432-point k-mesh for the density of states): 43 s on 16 vCPUs (Intel Xeon).", "Our DFT code, r²SCAN+SOC single point with density of states (24 atoms, 54 k-points, 432-point k-mesh for the density of states): 2.2 min on 16 vCPUs (Intel Xeon).", "Together these used 2.3 vCPU-hours."]}}